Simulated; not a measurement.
{"material": "amorphous SiO₂/largely crystalline HfO₂ with an oxide layer of 75% Al and 25% Gd", "family": "dipole layers between amorphous silica and largely crystalline hafnia", "design": {"dopant": "Al", "codopant": "Gd", "share": 25}, "added_cations_1e14_per_cm2": {"Al": 5.44, "Gd": 1.81}, "method": "Learned potentials made this structure. NEP89 quenched the two films, and PET-MAD relaxed them, and then, with every mass set to 25 u, melted the middle of the stack at 5000 K, held it at 3200 K for 4.5 ps, cooled it to 1400 K in 9 ps and then to 100 K, and relaxed it. r²SCAN in VASP at 420 eV (PAW, Γ point, dipole correction) then relaxed it for up to 12 steps, towards 0.12 eV/Å. Atoms tagged 0 stayed where the potentials put them, and those tagged 2 moved as one body. A threshold shift is the vacuum step of a blank, which is the same stack with a layer of HfO₂, less this stack's. The learned potential is poor for open 4f shells, so it melted Y in place of Gd, and only the DFT relaxation tells the two apart. There Gd is trivalent, with its 4f electrons held in the core, so their levels are left out of the gap. Our DFT code has no PAW file of Eu, Gd or Yb with 4f in the core, so VASP calculated these cells. The undoped ones are our DFT code's.", "check_against_measurements": "This method missed its check: for six elements, differences between mean shifts were 0.32 V off, where 0.25 was allowed and predicting no change gives 0.44. That supports a large change's direction, and not its size. The other quantities are unchecked. Measured with Al alone, in other stacks: +40 mV for each 10¹⁴/cm² (Suarez-Segovia et al., IEEE Electron Device Letters), and +0.12 V for 0.56 nm of its oxide (Zheng et al., IEEE Transactions on Electron Devices, 2022). Measured with Gd alone, in other stacks: about −0.35 V from a cap of unknown dose, though +0.11 V without the gate's silicon overlayer (Caraveo-Frescas et al., Applied Physics Letters, 2012).", "limits": "There is no silicon channel, gate metal or fixed charge, and the layer was put at the interface by hand. The potentials have no explicit long-range electrostatics. PET-MAD's energies favour large dipoles more than r²SCAN's do, so it probably exaggerates differences between layers. The slab's free faces can set its gap. The melt's height is fixed by an assumed volume for each oxide, which the added thickness mostly repeats.", "note": "This is one small glass. Its step scatters from glass to glass by 0.6 to 1.2 V, depending on the layer, so only the mean of many is a prediction. A state's shares are of its weight inside VASP's PAW spheres, and another division would give other shares.", "zero_of_the_shifts": "The blank only adds HfO₂ to HfO₂, which should shift nothing, yet its vacuum step lies 0.26 ± 0.05 V from that of the stack with no layer, for an unknown cause. So the zero of these shifts is unsure by about that much, and those from the blank were mostly more negative than the measured ones. This layer's mean shift is negative from the blank and positive from the stack with no layer, so the calculation doesn't show which way it moves a threshold.", "threshold_shift_of_all_cells_V": {"mean": -0.094, "standard_error": 0.076, "cells": 127, "mean_from_the_stack_with_no_layer": 0.171}, "r2SCAN": {"vacuum_step_hafnia_less_silica_eV": -1.355, "slab_gap_eV": 4.287, "highest_filled_state_shares": {"O": 0.93, "Si": 0.0, "Hf": 0.05, "Gd": 0.02, "Al": 0.0}, "lowest_empty_state_shares": {"O": 0.16, "Si": 0.0, "Hf": 0.84, "Gd": 0.0, "Al": 0.0}, "threshold_shift_V": -0.271, "largest_force_left_eV_per_angstrom": 0.104, "dopants": {"Al": {"effective_coordination_number": 4.85, "oxygen_bond_angstrom": 1.864, "share_of_its_oxygens_on_Si": 0.42, "share_of_its_oxygens_on_Hf": 0.67}, "Gd": {"effective_coordination_number": 5.09, "oxygen_bond_angstrom": 2.275, "share_of_its_oxygens_on_Si": 0.4, "share_of_its_oxygens_on_Hf": 0.7}}, "Si_O_Si_bridges": 40, "oxygens_on_one_Si": 16, "O_O_bonds": 0}, "structure_from_the_learned_potentials": {"cell_angstrom": [10.5, 10.5, 29.0], "elements": "O Si O O O O O O O O O O O Si Si Si O O Si Si O O O O Si Si O Si Si O Si O Si O O O O Si O Si Si O O O Si O O O O O Si O O O O O O O Si O Si O Si O O Si Si Si Si O O O O Hf O O O Hf O O O Hf O O Hf O O Hf Hf O O Hf O O O O Hf O O O O Hf Hf O Hf O Hf Hf O Hf O O O Hf O O Hf O O Hf O O O Hf Hf O Hf O O O O Hf Hf O O Hf O O O O O Hf O O O Gd O O O Al O O O O Al Al Al O Gd Al O O O Al", "tags": "10011000111011110011001000001110011011000111110101101001111000011100110012112122211122112221111112212122222121121222112122112111221221122111222111111111111111111111", "positions_angstrom": [[5.792, 9.702, 13.427], [8.002, 7.991, 6.18], [7.133, 3.147, 7.551], [7.854, 6.584, 9.671], [2.528, 5.249, 11.047], [8.863, 3.274, 5.643], [6.727, 7.056, 5.793], [1.797, 2.548, 8.63], [10.345, 4.703, 14.17], [3.342, 3.555, 16.033], [1.869, 6.016, 14.732], [3.029, 1.208, 6.716], [10.203, 9.75, 12.116], [5.104, 0.032, 12.239], [2.17, 3.674, 11.394], [3.315, 6.833, 14.95], [7.755, 9.486, 5.518], [6.931, 1.698, 5.294], [4.683, 4.161, 15.213], [1.349, 0.013, 15.509], [6.109, 5.636, 7.926], [7.339, 0.576, 7.654], [8.076, 0.362, 11.232], [2.779, 5.827, 8.532], [5.842, 5.8, 6.339], [6.678, 1.872, 8.421], [9.803, 2.257, 8.099], [6.895, 0.259, 6.096], [4.454, 8.852, 9.598], [10.087, 6.821, 15.832], [0.267, 6.267, 14.438], [10.271, 7.116, 8.311], [10.006, 3.238, 6.78], [1.222, 9.726, 14.09], [8.07, 2.847, 12.329], [5.298, 10.439, 6.098], [4.36, 5.637, 14.634], [7.343, 1.81, 11.404], [10.113, 4.796, 7.226], [2.876, 5.554, 6.932], [8.895, 7.682, 8.97], [7.101, 2.284, 9.89], [0.729, 3.214, 10.712], [4.736, 9.832, 10.861], [9.497, 10.23, 10.777], [9.196, 9.296, 14.593], [8.03, 8.326, 7.765], [5.037, 5.787, 10.203], [1.516, 6.285, 6.347], [3.799, 0.587, 13.149], [10.388, 9.037, 13.511], [4.183, 9.732, 8.264], [5.828, 1.465, 11.988], [0.881, 2.665, 6.131], [4.234, 6.1, 6.208], [9.28, 8.882, 9.945], [3.52, 8.113, 14.025], [3.327, 7.771, 10.085], [3.422, 6.128, 9.996], [3.01, 3.944, 6.738], [10.464, 6.344, 6.887], [6.355, 4.455, 5.524], [4.367, 0.51, 7.302], [2.228, 3.391, 13.084], [10.469, 0.801, 10.039], [6.244, 6.474, 9.301], [2.219, 2.569, 7.05], [7.271, 3.165, 5.938], [0.395, 2.228, 9.396], [5.79, 8.029, 9.236], [9.401, 7.14, 5.881], [5.075, 1.674, 8.204], [5.293, 9.507, 18.707], [9.127, 10.062, 23.278], [0.272, 10.017, 19.809], [7.552, 1.901, 15.4], [5.626, 8.599, 21.884], [1.442, 3.518, 15.071], [2.127, 0.822, 21.698], [2.128, 3.347, 21.886], [7.377, 0.856, 23.654], [8.621, 5.546, 19.736], [1.147, 6.807, 17.934], [8.394, 4.271, 16.523], [7.376, 7.48, 22.174], [3.875, 6.107, 23.646], [7.48, 5.836, 14.51], [3.631, 3.044, 18.186], [2.127, 10.064, 23.279], [3.878, 8.914, 23.706], [9.125, 0.816, 21.695], [5.914, 0.788, 19.517], [6.972, 4.627, 19.33], [5.205, 9.616, 15.91], [10.198, 4.675, 18.995], [2.334, 9.357, 18.604], [5.511, 6.061, 19.511], [3.877, 0.856, 23.649], [2.127, 8.597, 21.887], [4.957, 3.169, 13.976], [5.628, 6.073, 21.693], [2.119, 5.958, 19.522], [3.877, 2.232, 22.179], [9.127, 3.342, 21.89], [5.627, 4.816, 23.275], [7.374, 3.666, 23.704], [3.875, 7.483, 22.176], [7.318, 8.626, 18.425], [7.376, 8.914, 23.701], [3.904, 8.97, 17.342], [0.518, 7.272, 20.151], [0.378, 3.663, 23.704], [8.697, 6.387, 17.906], [5.628, 10.065, 23.278], [9.128, 8.593, 21.886], [0.374, 6.104, 23.654], [9.07, 0.653, 19.484], [7.5, 9.912, 20.016], [9.13, 6.066, 21.693], [1.932, 0.637, 19.606], [2.121, 6.071, 21.696], [3.877, 3.666, 23.704], [4.163, 4.884, 18.722], [7.513, 2.55, 17.258], [0.376, 7.477, 22.18], [2.011, 3.989, 19.139], [7.236, 5.975, 16.395], [0.43, 9.705, 16.547], [0.377, 8.913, 23.706], [7.376, 6.107, 23.646], [3.864, 1.692, 19.897], [2.126, 4.815, 23.277], [7.376, 2.229, 22.18], [1.067, 1.61, 15.239], [1.932, 1.826, 17.978], [0.377, 2.228, 22.178], [5.627, 3.348, 21.884], [7.478, 1.992, 20.034], [3.773, 7.109, 20.02], [0.37, 2.022, 20.054], [5.629, 0.822, 21.697], [9.127, 4.814, 23.278], [0.375, 0.854, 23.65], [0.645, 4.146, 16.772], [9.395, 8.801, 18.174], [7.167, 10.196, 15.226], [7.344, 7.229, 20.041], [7.712, 8.311, 16.363], [5.955, 7.055, 17.817], [9.528, 8.572, 16.321], [3.455, 7.264, 16.503], [5.525, 2.175, 17.99], [9.403, 2.142, 18.028], [7.484, 0.372, 17.746], [10.327, 5.669, 17.364], [3.922, 2.404, 12.79], [0.481, 3.095, 18.477], [2.929, 10.251, 15.864], [8.157, 3.835, 14.234], [4.106, 9.706, 14.48], [5.89, 4.298, 16.279], [3.466, 2.742, 11.127], [0.049, 7.41, 13.325], [0.59, 8.501, 18.816]]}, "structure_after_r2SCAN": {"cell_angstrom": [10.5, 10.5, 29.0], "elements": "O Si O O O O O O O O O O O Si Si Si O O Si Si O O O O Si Si O Si Si O Si O Si O O O O Si O Si Si O O O Si O O O O O Si O O O O O O O Si O Si O Si O O Si Si Si Si O O O O Hf O O O Hf O O O Hf O O Hf O O Hf Hf O O Hf O O O O Hf O O O O Hf Hf O Hf O Hf Hf O Hf O O O Hf O O Hf O O Hf O O O Hf Hf O Hf O O O O Hf Hf O O Hf O O O O O Hf O O O Gd O O O Al O O O O Al Al Al O Gd Al O O O Al", "tags": "10011000111011110011001000001110011011000111110101101001111000011100110012112122211122112221111112212122222121121222112122112111221221122111222111111111111111111111", "positions_angstrom": [[5.779, 9.686, 13.422], [8.002, 7.991, 6.18], [7.133, 3.147, 7.551], [7.859, 6.578, 9.67], [2.535, 5.247, 11.045], [8.863, 3.274, 5.643], [6.727, 7.056, 5.793], [1.797, 2.548, 8.63], [10.4, 4.705, 14.142], [3.368, 3.558, 16.031], [1.915, 5.984, 14.75], [3.029, 1.208, 6.716], [10.282, 9.708, 12.07], [5.108, 0.036, 12.239], [2.175, 3.673, 11.39], [3.338, 6.829, 14.984], [7.755, 9.486, 5.518], [6.931, 1.698, 5.294], [4.716, 4.156, 15.224], [1.366, 0.032, 15.495], [6.109, 5.636, 7.926], [7.339, 0.576, 7.654], [8.13, 0.368, 11.293], [2.779, 5.827, 8.532], [5.842, 5.8, 6.339], [6.678, 1.872, 8.421], [9.803, 2.257, 8.099], [6.895, 0.259, 6.096], [4.456, 8.858, 9.601], [10.1, 6.815, 15.797], [0.324, 6.262, 14.424], [10.271, 7.116, 8.311], [10.006, 3.238, 6.78], [1.261, 9.753, 14.067], [8.09, 2.873, 12.299], [5.298, 10.439, 6.098], [4.418, 5.657, 14.7], [7.368, 1.805, 11.411], [10.113, 4.796, 7.226], [2.876, 5.554, 6.932], [8.895, 7.682, 8.97], [7.119, 2.243, 9.889], [0.732, 3.213, 10.71], [4.736, 9.849, 10.855], [9.526, 10.222, 10.777], [9.23, 9.275, 14.542], [8.03, 8.326, 7.765], [5.041, 5.778, 10.202], [1.516, 6.285, 6.347], [3.808, 0.601, 13.151], [10.447, 9.03, 13.484], [4.183, 9.732, 8.264], [5.856, 1.46, 12.0], [0.881, 2.665, 6.131], [4.234, 6.1, 6.208], [9.255, 8.894, 9.934], [3.524, 8.105, 14.05], [3.335, 7.77, 10.085], [3.429, 6.124, 9.996], [3.01, 3.944, 6.738], [10.464, 6.344, 6.887], [6.355, 4.455, 5.524], [4.367, 0.51, 7.302], [2.238, 3.401, 13.079], [10.483, 0.796, 10.027], [6.248, 6.471, 9.306], [2.219, 2.569, 7.05], [7.271, 3.165, 5.938], [0.395, 2.229, 9.395], [5.792, 8.028, 9.247], [9.401, 7.14, 5.881], [5.075, 1.674, 8.204], [5.3, 9.518, 18.672], [9.076, 10.04, 23.215], [0.238, 10.031, 19.748], [7.566, 1.969, 15.412], [5.576, 8.577, 21.822], [1.483, 3.528, 15.069], [2.076, 0.8, 21.635], [2.077, 3.325, 21.824], [7.326, 0.834, 23.591], [8.604, 5.57, 19.679], [1.104, 6.8, 17.9], [8.44, 4.346, 16.553], [7.325, 7.458, 22.112], [3.824, 6.085, 23.583], [7.489, 5.866, 14.51], [3.606, 3.032, 18.177], [2.076, 10.042, 23.217], [3.827, 8.892, 23.643], [9.074, 0.794, 21.632], [5.893, 0.788, 19.465], [6.968, 4.654, 19.229], [5.208, 9.619, 15.914], [10.168, 4.68, 18.949], [2.318, 9.367, 18.573], [5.477, 6.06, 19.458], [3.826, 0.834, 23.587], [2.076, 8.575, 21.824], [4.958, 3.183, 13.963], [5.577, 6.051, 21.63], [2.077, 5.962, 19.473], [3.826, 2.21, 22.116], [9.076, 3.32, 21.827], [5.576, 4.794, 23.212], [7.323, 3.644, 23.642], [3.824, 7.461, 22.114], [7.322, 8.622, 18.393], [7.325, 8.892, 23.638], [3.91, 8.975, 17.339], [0.467, 7.271, 20.099], [0.327, 3.641, 23.642], [8.681, 6.451, 17.885], [5.577, 10.043, 23.215], [9.078, 8.571, 21.824], [0.323, 6.082, 23.592], [9.046, 0.678, 19.438], [7.494, 9.921, 19.946], [9.079, 6.044, 21.631], [1.895, 0.637, 19.561], [2.07, 6.049, 21.633], [3.826, 3.644, 23.641], [4.169, 4.855, 18.692], [7.494, 2.614, 17.264], [0.325, 7.455, 22.117], [1.994, 4.003, 19.099], [7.236, 6.01, 16.384], [0.423, 9.714, 16.507], [0.326, 8.891, 23.643], [7.325, 6.085, 23.583], [3.822, 1.683, 19.853], [2.076, 4.793, 23.215], [7.325, 2.207, 22.117], [1.095, 1.628, 15.219], [1.907, 1.837, 17.943], [0.326, 2.206, 22.116], [5.576, 3.326, 21.821], [7.44, 1.996, 19.99], [3.738, 7.102, 19.958], [0.344, 2.023, 20.008], [5.578, 0.8, 21.635], [9.076, 4.792, 23.215], [0.324, 0.832, 23.587], [0.65, 4.141, 16.736], [9.377, 8.822, 18.119], [7.185, 10.245, 15.22], [7.296, 7.226, 19.997], [7.713, 8.314, 16.328], [5.932, 7.071, 17.776], [9.532, 8.566, 16.276], [3.427, 7.269, 16.537], [5.498, 2.182, 17.967], [9.384, 2.174, 18.0], [7.463, 0.429, 17.71], [10.271, 5.644, 17.314], [3.926, 2.409, 12.785], [0.47, 3.101, 18.434], [2.941, 10.255, 15.864], [8.211, 3.864, 14.225], [4.117, 9.699, 14.482], [5.955, 4.267, 16.26], [3.47, 2.737, 11.121], [0.151, 7.406, 13.309], [0.565, 8.511, 18.768]]}, "run_times": ["melt and quench of 2 cells with the learned potential PET-MAD, 64 runs (164 atoms): 2,095 to 5,584 s each on 4 vCPUs (AMD EPYC, Intel Xeon).", "r²SCAN relaxation in VASP, 128 runs (164 atoms): 663 to 18,390 s each on 16 vCPUs (AMD EPYC, Intel Xeon).", "HSE06 single point in VASP, 4 runs (164 atoms): 1,049 to 1,639 s each on 16 vCPUs (AMD EPYC, Intel Xeon)."]}